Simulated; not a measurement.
{"formula": "VIr", "space_group": "P4/mmm", "property": "electron–phonon coupling and superconductivity", "method": {"name": "An attempt at harmonic phonons and their coupling to the electrons by linear response in r²SCAN, without spin–orbit coupling", "program": "dft", "known_error": "In our tests, several metals that have been made had an imaginary phonon in PBEsol, and of the 48 that didn't, three had one in r²SCAN."}, "notes": ["The run wasn't on the structure given, but on the one to which it relaxes again in r²SCAN without moments.", "The remaining notes are on the crystal's structure and ground state.", "A real form can lie above another if it is made at high pressure or temperature. DFT can also misrank two forms, as r²SCAN puts rutile above anatase, and hcp Co above bcc.", "r²SCAN can give a metal moments that are too large, or that the real one lacks, and can choose the wrong order."], "caution": "The crystal's structure or ground state is in some doubt; see the notes after the results.", "values": {"electron_phonon_coupling_lambda": null, "superconducting_temperature_K": null}, "structure": {"cell": {"a": 2.751, "c": 3.626}, "sites": [["V", "1a", 0, 0, 0], ["Ir", "1d", 0.5, 0.5, 0.5]], "relaxed_in": "r²SCAN", "starting_structure": "a calculated one from the Materials Project"}, "ground_state": {"method": "r²SCAN", "program": "dft", "energy_above_hull_meV_per_atom": 42, "magnetic_order": "antiferromagnetic"}, "notes_on_the_results": {"notes": ["No value is given. The ground state has moments, which a run in PBEsol didn't keep, and this calculation is of the crystal without them.", "In r²SCAN it has an imaginary harmonic phonon, of 8.2i meV at q = (0.17, 0.17, 0.5) in the reciprocal axes of the cell that is given. The crystal may distort, or be held by its atoms' own motion, or the functional may be wrong. In that phonon, V has 73% of the atoms' mean square displacement and Ir 27%. That displacement is 73% in the plane of a and b and 27% along c. Of the mean square motion between V and its nearest neighbours (Ir and V), 23% is along the bonds and the rest across them.", "The remaining notes are on the crystal's structure and ground state.", "The crystal lies 42 meV per atom above another structure of this formula, a measured one (COD 2310206) in space group Cmmm.", "In its magnetic order, a distortion shifts atoms by up to 0.02 Å, which is averaged out in the structure that is given."]}, "run_times": {"this_property": ["r²SCAN single point (2 atoms, 320 k-points): 5 s on 4 vCPUs (Intel Xeon).", "r²SCAN relaxation, 2 runs (2 atoms): 7 s (3,240 k-points, 5 steps) and 20 s (7,514 k-points, 4 steps) on 4 vCPUs.", "r²SCAN DFPT electron–phonon coupling with its ground state, Boltzmann resistivity and Eliashberg equations, stopped early after an imaginary phonon (2 atoms, 1,458 k-points, 54-point q-mesh): 37 s on 16 vCPUs (AMD EPYC).", "Together these used 12 vCPU-minutes."]}}